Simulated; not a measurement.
{"formula": "AgSnSeS", "space_group": "P4mm", "property": "Bader charges", "method": {"name": "r²SCAN+rVV10, with Bader's analysis of the density", "program": "our DFT code", "known_error": "In our tests on over 100 crystals, our DFT code's and VASP's mean charges of an element differed by 0.01 e in the median, and by about 0.3 e at most, in perchlorates, where our DFT code's match a calculation with all the electrons."}, "notes": ["A Bader charge is not an oxidation state: in a salt it's usually smaller, and in an alloy it also counts how the atoms share the space.", "Our own script averages the atoms' charges, and gives any maximum of the density on a bond between two like atoms of a non-metal or metalloid to those atoms.", "Electrons between the atoms, as in an electride, count as an atom's unless the density has a maximum there.", "The values leave out spin–orbit coupling."], "structure": {"cell": {"a": 3.848, "c": 6.179}, "sites": [["Ag", "1a", 0, 0, 0], ["Sn", "1b", 0.5, 0.5, 0.4431], ["Se", "1a", 0, 0, 0.5508], ["S", "1b", 0.5, 0.5, 0.0479]], "relaxed_in": "r²SCAN+rVV10", "starting_structure": "a calculated one from the Alexandria database"}, "values": {"mean_charges_e": {"Ag": 0.47, "Sn": 1.1, "Se": -0.73, "S": -0.84}, "mean_basin_volumes_Å3": {"Ag": 19.6, "Sn": 20.4, "Se": 27.0, "S": 24.6}}, "ground_state": {"method": "r²SCAN+rVV10", "program": "our DFT code", "energy_above_hull_meV_per_atom": 102, "magnetic_order": "none"}, "notes_on_the_results": {"notes": ["The remaining notes are on the crystal's structure and ground state.", "The crystal's relaxation began in space group Cm with 4 atoms in the primitive cell, and ended within 0.03 Å of the higher symmetry of space group P4mm."]}, "run_times": {"this_property": ["Our DFT code, r²SCAN+rVV10 single point with Bader charges (4 atoms, 2,268 k-points): 44 s on 16 vCPUs (Intel Xeon)."]}}